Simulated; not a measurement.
{"formula": "Cs2KIn3F12", "space_group": "R-3m", "property": "electric field gradients and quadrupole couplings", "method": {"name": "r²SCAN", "program": "dft", "known_error": "In our tests on 74 crystals, 83 quadrupole couplings of various elements lay typically 10% from the measured ones, and within 25% four times in five, though small ones can be far off."}, "notes": ["The gradients are for atoms at rest. Vzz is the tensor's principal value of largest size. A coupling is the size of eQVzz/h, for the isotope's tabulated quadrupole moment Q (Stone, IAEA, INDC(NDS)-0833, 2021). A site's number counts its element's sites in the structure's order.", "Spin–orbit coupling is left out, which can move the gradients at and beside In. In our tests it moved some heavy elements' by next to nothing, and Bi's in Bi₂Se₃ by over half.", "The remaining notes are on the crystal's structure and ground state.", "The gap of a halide in r²SCAN is typically 25 to 35% too narrow, by our tests."], "values": {"sites": {"Cs": {"Vzz_1e21_V_per_m2": -1.96, "asymmetry": 0.0, "isotope": "133Cs", "quadrupole_coupling_size_MHz": 0.162, "highest_NQR_line_MHz": 0.035}, "K": {"Vzz_1e21_V_per_m2": 3.01, "asymmetry": 0.0, "isotope": "39K", "quadrupole_coupling_size_MHz": 4.39, "highest_NQR_line_MHz": 2.19}, "In": {"Vzz_1e21_V_per_m2": -13.0, "asymmetry": 0.2, "Vzz_axis": "along c (towards a neighbouring F)", "isotope": "115In", "quadrupole_coupling_size_MHz": 243, "highest_NQR_line_MHz": 40.4}, "F1": {"Vzz_1e21_V_per_m2": 9.43, "asymmetry": 0.37}, "F2": {"Vzz_1e21_V_per_m2": 9.31, "asymmetry": 0.07}}}, "structure": {"cell": {"a": 8.006, "c": 18.739}, "sites": [["Cs", "6c", 0, 0, 0.3819], ["K", "3a", 0, 0, 0], ["In", "9d", 0.5, 0, 0.5], ["F", "18h", 0.1283, 0.8717, 0.155], ["F", "18h", 0.1534, 0.8466, 0.7263]], "relaxed_in": "r²SCAN", "starting_structure": "a calculated one from the Alexandria database"}, "ground_state": {"method": "r²SCAN", "program": "dft", "energy_above_hull_meV_per_atom": 18, "magnetic_order": "none"}, "notes_on_the_results": {"notes": ["By Löwdin's projections, In's p orbital along the axis of Vzz holds 0.34 electrons, and the two across it 0.32 each on average. These counts move charge from anions to cations, so they compare only between sites with like neighbours, and to about 0.03 electron. In our tests an imbalance of under 0.2 electron followed the gradient poorly."]}, "run_times": {"this_property": ["r²SCAN single point with electric field gradients (18 atoms, 5×5×5 k-mesh): 18 s on 4 vCPUs (Intel Xeon).", "r²SCAN single point (18 atoms, 5×5×5 k-mesh): 21 s on 4 vCPUs (Intel Xeon).", "Together these used 2.6 vCPU-minutes."]}}